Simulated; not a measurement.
{"formula": "ZnO", "space_group": "P6_3mc", "property": "relaxed structure and ground state", "method": {"name": "PBE0", "program": "dft", "in_general": "The crystal is relaxed with density functional theory in a plane-wave PAW code, using PBE0, a hybrid functional with a quarter of exact exchange, with spin. DFT starts from a learned potential's guess (PET-MAD or PET-OMat) where that lies near the starting structure, and from the starting structure too where the guess goes far. A few collinear magnetic orders are tried wherever a moment survives, and the relaxation keeps the starting symmetry unless such an order lowers it. All this is at 0 K, for perfectly ordered crystals, without zero-point energy, spin–orbit coupling, a Hubbard U or long-range dispersion forces. Here r²SCAN relaxes each crystal first and searches its magnetic orders. PBE0 then relaxes it again on a coarser k-mesh, and its energy is corrected to the usual mesh by the change that r²SCAN shows between the two. In HSE06, where we tested it, that leaves an error of about 2 meV per atom in an insulator, and up to 20 in a metal. Where both functionals give a crystal no moments and a gap of over 0.15 eV, and r²SCAN shows that the coarser mesh displaces its structure, that is corrected in the same way."}, "values": {"volume_Å3_per_atom": 11.92, "density_g_per_cm3": 5.67, "formation_energy_eV_per_atom": -1.555, "band_gap_eV": 3.19, "least_direct_gap_eV": 3.19, "magnetic_order": "none"}, "structure": {"cell": {"a": 3.248, "c": 5.221}, "sites": [["Zn", "2b", "1/3", "2/3", 0], ["O", "2b", "1/3", "2/3", 0.3802]], "relaxed_in": "PBE0", "starting_structure": "a measured one from the Crystallography Open Database", "before_relaxation": {"space_group": "P6_3mc", "cell": {"a": 3.249, "c": 5.206}, "sites": [["Zn", "2b", "1/3", "2/3", 0], ["O", "2b", "1/3", "2/3", 0.379]]}}, "measured": ["Measured at 298 K: a = 3.249 Å and c = 5.206 Å (Schreyer et al., Journal of Applied Crystallography, 2014; COD 2300450). The relaxed volume is 0.2% larger. In the measured cell, the relaxed fractional coordinates put every atom within 0.01 Å of its measured place."], "notes_on_the_results": {"notes": ["Relaxed ZnO: space group P6_3mc, 4 atoms in the primitive cell, 11.92 Å³ per atom, 5.67 g/cm³", "Neighbours: Zn has 4 O (3 at 1.98 and 1 at 1.99 Å) [ZnO₄ tetrahedron]. O has 4 Zn (3 at 1.98 and 1 at 1.99 Å). The shortest Zn–Zn distance is 3.21 Å.", "Formation energy: −1.555 eV per atom, from hcp Zn (space group P6_3/mmc) and O₂ molecules.", "Magnetism: no moments.", "r²SCAN had relaxed the crystal to 11.81 Å³ per atom.", "Band gap (PBE0): 3.19 eV, direct, at Γ. On this structure r²SCAN's gap is 1.23 eV, and direct."]}, "run_times": {"this_calculation": ["r²SCAN single point, 4 runs (4 atoms): from 1 s (144 k-points) to 11 s (245 k-points, spin-polarised) on 4 vCPUs (Intel Xeon), summing to 18 s.", "r²SCAN relaxation (4 atoms, 245 k-points, 4 steps): 8 s on 4 vCPUs (Intel Xeon).", "PBE0 relaxation (4 atoms, 144 k-points, 4 steps): 17 s on 16 vCPUs (Intel Xeon).", "r²SCAN single point with band energies, 2 runs (4 atoms, 245 k-points): 2 s (bands at 3 k-points) and 3 s (bands at 125 k-points) on 4 vCPUs (Intel Xeon).", "PBE0 single point (4 atoms, 405 k-points): 9 s on 16 vCPUs (Intel Xeon).", "Together these used 9.0 vCPU-minutes."]}}